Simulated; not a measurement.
{"formula": "BaGeO3", "space_group": "P2_12_12_1", "property": "surface energy and band edges", "of": {"face": "(0 1 1)", "termination": "BaO, with O at 0.65 Å beneath it as cut"}, "method": {"name": "r²SCAN on a slab, with HSE06 for the band edges that are marked so", "program": "dft", "known_error": "In our tests on ten faces, ionisation energies were on average 0.4 eV off in HSE06 and 0.8 in r²SCAN, and up to 1.1 and 1.7 too low (MgO), and seven faces' affinities 0.3 and 0.4 eV off on average, and up to 0.9 and 1.2; the surface energy is untested."}, "notes": ["The band edges are the crystal's own, and leave out the face's states in the gap.", "The cut breaks 21.5 Ba–O (2.65 to 3.26 Å) bonds per nm², for the two new faces together.", "The slab is bare and stoichiometric. A learned potential (PET-OMat) chose its cut and starting positions, from which r²SCAN relaxed it, with its middle held. A reconstruction may have been missed.", "The remaining notes are on the crystal's structure and ground state.", "A real form can lie above another if it is made at high pressure or temperature. DFT can also misrank two forms, as r²SCAN puts rutile above anatase, and hcp Co above bcc.", "The gap in r²SCAN is typically 20 to 30% too narrow, by our tests."], "structure": {"cell": {"a": 4.625, "b": 5.733, "c": 12.88}, "sites": [["Ba", "4a", 0.2239, 0.1832, 0.3606], ["Ge", "4a", 0.1745, 0.8072, 0.5761], ["O", "4a", 0.2096, 0.2864, 0.9491], ["O", "4a", 0.2371, 0.1025, 0.5884], ["O", "4a", 0.2446, 0.6154, 0.6757]], "relaxed_in": "r²SCAN", "starting_structure": "a calculated one from the Materials Project", "slab": {"atoms": 60, "thickness_A": 15.7, "surface_cell": {"a": 4.63, "b": 14.1, "gamma": 90.0}}}, "values": {"surface_energy_J_per_m2": 0.77, "ionisation_energy_eV": 5.52, "electron_affinity_eV": 1.14, "ionisation_energy_hse06_eV": 6.32, "electron_affinity_hse06_eV": 0.84, "gap_at_face_eV": 3.62, "filled_surface_states_above_valence_top_eV": 0.63, "empty_surface_states_below_conduction_bottom_eV": 0.13, "tensile_surface_stress_averaged_over_directions_N_per_m": 0.0, "outer_atoms_move_out_from_slab_middle_A": {"Ba": -0.31, "O": -0.04}}, "ground_state": {"method": "r²SCAN", "program": "dft", "energy_above_hull_meV_per_atom": 15, "magnetic_order": "none"}, "notes_on_the_results": {"notes": ["The remaining notes are on the crystal's structure and ground state.", "The crystal lies 15 meV per atom above another structure of this formula, one from OQMD in space group C2/c."]}, "run_times": {"this_property": ["The learned potential PET-OMat, first guess at the structure, which DFT may not use (20 atoms): 15 s on 4 vCPUs (AMD EPYC).", "The learned potential PET-OMat, screening and relaxations of candidate slabs, 3 runs (at most 128 atoms): from 2.0 min (1 face) to 7.9 min (12 faces) on 16 vCPUs, summing to 12 min.", "r²SCAN relaxation in a fixed cell, 6 runs (cell with vacuum): from 17 s (20 atoms, 12 k-points, 4 steps) to 8.3 min (100 atoms, 6 k-points, 8 steps) on 16 vCPUs (AMD EPYC), summing to 19 min.", "r²SCAN single point, 7 runs: from 30 s (20 atoms, 20 k-points, cell with vacuum) to 4.3 min (60 atoms, 3 k-points, cell with vacuum) on 4 vCPUs (AMD EPYC), summing to 8.6 min.", "r²SCAN single point, 5 runs (cell with vacuum): from 20 s (40 atoms, 20 k-points) to 2.0 min (100 atoms, 8 k-points) on 16 vCPUs (AMD EPYC), summing to 4.7 min.", "r²SCAN single point with band energies, 3 runs (cell with vacuum): from 54 s (40 atoms, 20 k-points, bands at 28 k-points) to 23 min (100 atoms, 8 k-points, bands at 18 k-points) on 16 vCPUs (AMD EPYC), summing to 30 min.", "r²SCAN single point with band energies, 2 runs (20 atoms, bands at 1 k-point): 12 s (18 k-points) and 42 s (30 k-points) on 4 vCPUs (AMD EPYC).", "HSE06 single point with band energies (20 atoms, 18 k-points, bands at 2 k-points): 81 s on 16 vCPUs (Intel Xeon).", "HSE06 single point, 3 runs (cell with vacuum): from 67 s (20 atoms, 9 k-points) to 16 min (60 atoms, 3 k-points) on 16 vCPUs (AMD EPYC), summing to 23 min.", "Together these used 25 vCPU-hours.", "These runs were for 3 cuts of its faces together."]}}